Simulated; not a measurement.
{"step": "Si2Cl6* → SiCl2SiCl3* + Cl*", "covered_by": "(CH3)3CN*, 4 in the cell, or 2.4 a nm²", "face": "tetragonal MoSi₂(112)", "about": "Part of a network of reactions for the thermal atomic layer deposition of MoSi2 on itself. The slab was cut from the crystal at rev-vdW-DF2's lattice (a = 3.215, c = 7.867 Å), and is 8.3 Å thick, with its lowest 57% of atoms held and Si outermost. In rev-vdW-DF2 it had the lowest surface energy of 19 endings of 9 low-index faces that aren't polar, each in its smallest cell, at chemical potentials midway between those of the film's equilibria with its two neighbouring solids. In rev-vdW-DF2's tests of this slab with Cl, CO and an adatom, a finer k-mesh than the energies' moved an energy of adsorption by up to 0.02 eV (1.8%), a wider cell (where the site was the same) by 0.03 eV (2.3%), and more held layers by 0.09 eV (7.4%), where the percentages are of those energies' mean size. Its outer atoms shift off their symmetric places, in patterns that lie within 0.02 eV a cell of one another. The film is taken to be this form of the crystal, though it may grow in another, or be amorphous.", "method": "Plane-wave PAW DFT in our DFT code. rev-vdW-DF2 made the structures and vibrations, from starts that learned potentials proposed, and r²SCAN+rVV10, optB88-vdW and RPBE are single points on those structures. optB88-vdW is close kin to rev-vdW-DF2, so their agreement shows little. RPBE has no dispersion, so it binds large fragments too weakly, to the slab and to each other. A star marks what is adsorbed. Energies are electronic, with no zero-point energy unless they say so. PET-MAD ran with D3 dispersion. The slab is Mo32Si80, with its lowest 64 atoms held, in a cell of 1.65 nm² by 30 Å, with a dipole correction. Its k-mesh is 2×2 shifted for structures and 2×2 shifted for energies, which are extrapolated from a Gaussian smearing of 0.2 eV. Each energy had a search for lower electronic states. rev-vdW-DF2's also tested for a magnet, and the other methods have spin only where it found one. In a bond or a structure the slab's atoms are marked (s) and the layer's (l), and z is from the slab's highest atom under the layer alone. Atoms count as bonded within 1.22 times the sum of their covalent radii plus 0.1 Å, and hollows of different stacking aren't told apart. Wavenumbers are with the slab held still, so by the reduced mass the stretch of a bond to one of its atoms is too low, by up to about half where that atom is much the lighter. The layer is held still too, so the stretch of a heavy atom's bond to one of its light atoms can be several times too low. The layer's copies are spectators, and whatever the equation names is added to them. Every structure has that same count, which stay whole on the slab but are arranged anew, and its energy is taken against the layer alone, as its own search arranged it, which needn't be the lowest way. What is added can squeeze the spectators into the rest of a small cell, which can cost more than on a wide face at this coverage. Only a metal atom that is added, bare or in a complex, may bond to spectators, and not if one of its ligands is their like. Any other bond to one counts as another species, and so as another step. Whether such a layer would form, or last at a process's temperature, isn't tested here. Each reactant and product is at its lowest found, in a cell of its own with the whole layer. But Si2Cl6* was sought by landing the free molecule, so a lower form may lie behind a barrier. A path may pass through such a form, and the values still count from the given one.", "the_layer_alone_in_rev-vdW-DF2": {"copies_by_their_bonds": {"N to 1 Mo and 2 Si": 4}}, "search": "The learned potential PET-MAD began 18 scans and 40 guesses with the bonds half made, tried tops in 64 further arrangements of the spectators, and refined the lowest. DFT tried 1 of its lowest paths, and a lower one may exist. Moves between sites, of the spectators too, are taken to be faster than the step.", "known_errors": ["Against 15 barriers of small molecules on Ru, Rh, Ir and NiAl, derived from measurements (three are those of functionals that match molecular beams, one of them RPBE), the mean absolute error was 0.41 eV (46% of the mean size) in rev-vdW-DF2, 0.50 (55%) in r²SCAN+rVV10, 0.35 (39%) in optB88-vdW and 0.16 (18%) in RPBE. On average rev-vdW-DF2 put the 7 from the gas 0.56 eV (77%) too low, the 5 splittings on the surface 0.29 eV (31%) too low and the 3 recombinations 0.28 eV (22%) too high. In rev-vdW-DF2, 29 differences between them of over 0.2 eV (0.87 on average) were 58% off, and 86% had the right sign. So rev-vdW-DF2 missed our pass mark (0.2 eV and 25%, with differences under 50% off and 85% right in sign). RPBE met it. Trends between faces are barely tested. No measured case had a halogen, a precursor or a large ligand, or was on Mo or a silicide.", "That check is of clean faces. Among spectators only two values were checked, water's binding among O on Ru and CO's barrier to burning among O on Rh (with 0.44 of a layer, against the measured 0.5), and the mean absolute error was 0.18 eV (20% of the mean size) in rev-vdW-DF2, 0.33 (37%) in r²SCAN+rVV10, 0.18 (21%) in optB88-vdW and 0.27 (30%) in RPBE. These are too few for a pass.", "A lower arrangement may exist. A fragment that is no step's reactant has seldom had such a start.", "Of 161 random states and tops on covered faces, a search twice as long from another seed found one lower by over 0.1 eV for 29 (18%), by 1.12 eV at most, and only a higher one for 25. It found one for 1 of the 2 that had none.", "In 14 random cases with no spin in the narrower cells, VASP's r²SCAN+rVV10 gave the saddles' heights over their two ends within 0.008 eV of this program's on average (1.0% of their mean size), and 0.04 eV at worst."], "outcome": "The top is a saddle that was converged on DFT's forces, with a negative curvature along its mode. DFT relaxations from its two sides gave the structures before and after it. Those could stop at 0.05 eV/Å, so either may be a shelf and no true minimum.", "top_above_the_reactants_eV": {"covered": {"rev-vdW-DF2": 0.62, "r²SCAN+rVV10": 0.86, "optB88-vdW": 0.59, "RPBE": 0.83, "range": "0.27 eV, 37% of their mean size (0.27 eV without RPBE)"}, "clean": {"rev-vdW-DF2": 0.31, "r²SCAN+rVV10": 0.45, "optB88-vdW": 0.3, "RPBE": 0.79}}, "top_above_the_free_molecule_eV": {"covered": {"rev-vdW-DF2": 0.1, "r²SCAN+rVV10": 0.33, "optB88-vdW": -0.14, "RPBE": 1.21, "range": "1.35 eV, 303% of their mean size (0.47 eV without RPBE)", "signs": "differ"}, "clean": {"rev-vdW-DF2": -0.27, "r²SCAN+rVV10": -0.15, "optB88-vdW": -0.43, "RPBE": 1.16}}, "rates": {"about": "By transition-state theory, at kT/h over the highest in free energy of the top and the two sides, with no tunnelling, diffusion or count of equivalent paths. Where two fragments meet, a constant is per site, and is to be multiplied by both coverages. The adsorbate's atoms vibrate harmonically on a rigid slab, with imaginary modes and those under 50 cm⁻¹ raised to that, which understates the entropy of what is loosely bound. They leave out the layer's own vibrations and the entropy of its arrangements. The products apart have no energy here, so no rise to them is counted.", "°C": [200, 300, 400], "forward": {"rev-vdW-DF2_zero_point_change_to_the_top_eV": -0.05, "rev-vdW-DF2_prefactor_over_the_top_at_300_°C_per_s": "8.7e+12", "log10_rate_constant_per_s": {"rev-vdW-DF2": [6.8, 8.0, 8.7], "r²SCAN+rVV10": [4.3, 5.8, 6.9], "optB88-vdW": [7.1, 8.1, 8.9], "RPBE": [4.5, 6.0, 7.1], "range": [2.8, 2.3, 2.0], "range_without_RPBE": [2.8, 2.3, 2.0]}}, "from_the_gas": {"about": "Of an ideal gas that is trapped at every collision, and then either leaves or takes this step, on 15 sites a nm². It assumes a free way to where the path begins, which may be a ready hole in the layer, so the real chance may be orders of magnitude lower.", "collisions_per_site_and_s_at_10_Pa": [4900.0, 4500.0, 4100.0], "log10_chance_per_collision_if_the_way_in_is_free": {"rev-vdW-DF2": [-5.3, -4.9, -4.6], "r²SCAN+rVV10": [-7.7, -6.9, -6.3], "optB88-vdW": [-2.8, -2.8, -2.9], "RPBE": [-17.2, -14.7, -13.0], "range": [14.4, 11.9, 10.1], "range_without_RPBE": [4.9, 4.1, 3.4]}}}, "in_rev-vdW-DF2": {"apart": {"Si2Cl6*": "it lies clear of the slab", "Cl*": "Cl to 1 Si"}, "along_the_path": {"before": {"eV_against_the_top_on_the_structures_mesh": -0.6, "parting_Si5–Cl8_Å": 2.05, "bonded": "it lies clear of the slab"}, "top": {"eV_against_the_top_on_the_structures_mesh": 0.0, "parting_Si5–Cl8_Å": 2.62, "bonded": "Cl to 1 Si"}, "after": {"eV_against_the_top_on_the_structures_mesh": -0.1, "parting_Si5–Cl8_Å": 3.28, "bonded": "Cl to 1 Si"}}, "at_the_top": {"bonds_to_the_slab_Å": {"Cl8–Si(s)": [2.44]}, "own_bonds_Å": {"Cl1–Si2": 2.07, "Si2–Cl3": 2.08, "Si2–Cl4": 2.06, "Si2–Si5": 2.38, "Si5–Cl6": 2.11, "Si5–Cl7": 2.12, "Si5–Cl8": 2.62}, "bader_charge_e": -0.75, "bader_charges_e": {"Cl1": -0.73, "Si2": 1.96, "Cl3": -0.73, "Cl4": -0.72, "Si5": 1.5, "Cl6": -0.73, "Cl7": -0.72, "Cl8": -0.58}, "work_function_eV": {"the_layer_alone": 3.35, "with_it": 4.74}, "wavenumbers_cm-1": "131i 14 20 28 31 38 52 65 66 73 111 124 139 156 166 178 187 226 330 430 476 515 529 555", "to_the_nearest_spectators_Å": ["Cl8–H(l) 2.66", "Cl8–H(l) 2.67", "Cl7–H(l) 2.78"], "structure_Å": "Cl1 0.00 0.00 5.99; Si2 -0.67 1.91 6.46; Cl3 -2.73 1.89 6.25; Cl4 -0.25 2.24 8.45; Si5 0.24 3.50 4.95; Cl6 2.30 3.46 5.44; Cl7 -0.47 5.30 5.80; Cl8 -0.11 2.73 2.47; Si(s) -0.35 2.00 0.15; H(l) -2.66 2.44 1.74; H(l) 1.06 0.34 2.34; H(l) -2.05 6.23 3.70"}}, "notes": ["Some of the clean face's values are from a cell of another width.", "On the clean face, the saddle's mode hardly changes the reacting Cl–Si distance, so it's mainly another motion, such as a turn, a slide or an approach to the slab.", "The two faces' tops are bound in unlike ways, so their difference includes a change of path.", "In RPBE the reactant lies above the free molecule at this structure, so barriers and rates from that state mean little there."], "doubts": ["Some of these results are doubtful; see the notes after them."], "notes_on_the_results": {"doubts": ["Past the top one product has yet to bond to the surface. DFT didn't follow the rest of the way, so the barrier may be too low."]}, "run_times": ["a search for a fragment's layers with the learned potential PET-MAD (224 atoms): 6,146 s on 16 vCPUs (AMD EPYC).", "anneals by molecular dynamics, and relaxations with a learned potential, and not DFT (168 atoms): 145 s on one shared H100.", "relaxations with a learned potential, and not DFT (168 atoms): 2 s on one shared H100.", "rev-vdW-DF2 relaxation of a slab in our DFT code, 2 runs (168 atoms): 158 to 233 s each on 16 vCPUs (AMD EPYC).", "rev-vdW-DF2 single point on a slab in our DFT code, with a search for lower electronic states, 4 runs (168 to 176 atoms): 95 to 1,220 s each on 16 vCPUs (AMD EPYC, Intel Xeon).", "a search for a fragment's poses with the learned potential PET-MAD (120 atoms): 994 s on 16 vCPUs (Intel Xeon).", "a search for a step's saddles with the learned potential PET-MAD, 2 runs (120 to 176 atoms): 1,679 to 2,418 s each on 16 vCPUs (AMD EPYC).", "a search for a fragment's poses among spectators with the learned potential PET-MAD (176 atoms): 799 s on 16 vCPUs (Intel Xeon).", "rev-vdW-DF2 search for a saddle and its ends in our DFT code, with the learned potential PET-MAD choosing the steps (176 atoms): 490 s on 16 vCPUs (AMD EPYC).", "r²SCAN+rVV10 single point on a slab in our DFT code, with a search for lower electronic states, 2 runs (168 to 176 atoms): 254 to 436 s each on 16 vCPUs (AMD EPYC, Intel Xeon).", "optB88-vdW single point on a slab in our DFT code, with a search for lower electronic states, 2 runs (168 to 176 atoms): 49 to 111 s each on 16 vCPUs (AMD EPYC, Intel Xeon).", "RPBE single point on a slab in our DFT code, with a search for lower electronic states, 2 runs (168 to 176 atoms): 40 to 81 s each on 16 vCPUs (AMD EPYC, Intel Xeon).", "rev-vdW-DF2 force constants of an adsorbate by finite differences in our DFT code, 2 runs (176 atoms): 1,352 to 1,487 s each on 16 vCPUs (Intel Xeon)."]}